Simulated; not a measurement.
{"material": "P6₃/mmc Re(10-10) on Fm-3m TaC(100)", "family": "joints between two conductors", "design": {"substrate": "TaC", "film": "Re", "fit": 1}, "method": "One abrupt interface between two stoichiometric slabs in vacuum, at 0 K, with the film strained to the substrate. Indices are on the axes of each space group's standard setting. Each crystal was relaxed beforehand in r²SCAN+rVV10 in VASP. The learned potential PET-MAD ranked its faces and endings, and with D3 chose the arrangement, and but for magnetic metals and some other magnets set the film's thinning and inner displacements and each slab's far face, which DFT holds as they are. r²SCAN+rVV10 in our DFT code (PAW, 480 eV, dipole correction) relaxed up to 6 Å on each side of the interface, and the same atoms of each slab alone, for up to three pairs of endings. The values are those of the pair with the highest work of separation less the cost of its two cuts, which is the potential's less what the bare slabs gain in DFT.", "check_against_measurements": {"summary": "The works were compared with published values for 30 pairs. The 6 pairs of solid elements, whose values rest on estimated surface energies, were 0.27 J/m² off (root mean square), but the 24 of a metal on a carbide, nitride or boride, mostly measured as liquid drops and then raised by 28% (the median by which the solid metals' calculated surface energies exceed their liquids' measured surface tensions), were 1.3 J/m² too high on average, and their differences hardly beat predicting none (1.15 against 1.26 J/m²). The work functions of 41 faces, nearly all of elements, were 0.31 eV off, and 0.11 eV too low on average. Works between other compounds, and the distance, are unchecked. About a fifth of the library was added after this comparison: most of its magnets, ordered alloys and semimetals, every crystal of over 24 atoms, and those with Pr, Nd or a noble gas.", "properties": {"work of separation": {"bar": "missed, with an error in a change of 1.18 J/m², against a bar of 0.45 and 1.44 for predicting no change", "least_change_taken_as_resolved": "1.45 J/m²"}, "contact potential": {"bar": "missed, with an error in a change of 0.41 eV, against a bar of 0.30 and 0.82 for predicting no change", "least_change_taken_as_resolved": "0.45 eV"}}}, "warnings": ["Nothing tests how far the two crystals would react in time, or whether this interface could be grown. Other faces, endings or oxygen contents can give very different values."], "substrate": {"formula": "TaC", "space_group": "Fm-3m", "lattice_lengths_A": [4.455, 4.455, 4.455], "face": "(100)", "cells_in_the_ending": 1, "outer_planes_before_relaxing": "TaC, TaC at 2.2 Å", "on_the_relaxed_bare_face": "each element's outermost atom lies at a depth of 0.0 Å for C and 0.2 Å for Ta", "bare_work_function_eV": 3.59}, "film": {"formula": "Re", "space_group": "P6_3/mmc", "lattice_lengths_A": [2.751, 2.751, 4.448], "face": "(10-10)", "cells_in_the_ending": 1, "outer_planes_before_relaxing": "Re, Re at 0.8 Å, Re at 2.4 Å", "note": "The lattice lengths are the unstrained crystal's, and the bare levels the strained film's.", "bare_work_function_eV": 4.81}, "fit": "5 cells of Re(10-10) on 6 of TaC(100), with [0001] along [001], in 59.5 Å² and 122 atoms; the film is strained by +0.2% and −2.8% in the plane and +1.0% along its normal", "values": {"work_of_separation_J_per_m2": 3.61, "shortest_distance_across_A": 2.17, "contact_potential_eV": 1.22}, "standard_errors": {}, "definitions": {"work_of_separation_J_per_m2": "The energy to part the interface into two relaxed slabs, with the film still strained.", "shortest_distance_across_A": "The shortest distance between an atom of the substrate and one of the film.", "contact_potential_eV": "The film's work function less the substrate's, on the bare faces that join."}, "search": ["the learned potential PET-MAD, with D3's dispersion, relaxed 32 placings, and has a work of separation of 3.73 J/m² for this one", "TaC ends, before relaxing and in one cell of its face, in TaC, TaC at 2.2 Å", "Re ends, before relaxing and in one cell of its face, in Re, Re at 0.8 Å, Re at 2.4 Å"], "other_endings": [], "bonding": "shortest distance across 2.17 Å (Re–C, the film's atom first); contacts within 1.17 times their covalent radii and 0.7 Å of both atoms' shortest: Re–C 16.8 per nm² at 2.17–2.41 Å, Re–Ta 20.2 per nm² at 2.62–3.25 Å", "structure": {"cell_A": [[3.15, 3.15, 0.0], [-9.451, 9.451, 0.0], [0.0, 0.0, 38.4]], "symbols": "Ta C Ta C Ta C Ta C Ta C Ta C Ta C Ta C Ta C Ta C Ta C Ta C Ta C Ta C Ta C Ta C Ta C Ta C Ta C Ta C Ta C Ta C Ta C Ta C Ta C Ta C Ta C Ta C Ta C Ta C Ta C Ta C Ta C Ta C Ta C Ta C Re Re Re Re Re Re Re Re Re Re Re Re Re Re Re Re Re Re Re Re Re Re Re Re Re Re Re Re Re Re Re Re Re Re Re Re Re Re Re Re Re Re Re Re Re Re Re Re Re Re", "substrate_atoms": 72, "positions_from_the_learned_potential_A": [[-4.72, 7.88, 7.68], [-6.3, 9.45, 7.46], [-6.3, 6.3, 9.82], [-4.72, 7.88, 9.74], [-4.73, 7.88, 11.99], [-3.15, 6.3, 11.99], [-3.16, 9.44, 14.18], [-4.73, 7.87, 14.19], [-4.76, 7.83, 16.4], [-3.17, 9.42, 16.4], [-3.27, 9.4, 18.55], [-4.78, 7.79, 18.61], [-7.87, 7.88, 7.68], [-9.45, 9.45, 7.46], [-6.3, 9.45, 9.82], [-7.88, 7.88, 9.74], [-7.88, 7.88, 11.99], [-3.15, 9.45, 11.99], [-6.29, 9.46, 14.19], [-7.87, 7.88, 14.19], [-7.84, 7.91, 16.4], [-6.28, 9.48, 16.4], [-6.18, 9.5, 18.55], [-7.82, 7.95, 18.61], [-1.57, 4.73, 7.68], [-3.15, 6.3, 7.46], [-3.15, 3.15, 9.82], [-1.57, 4.73, 9.74], [-1.58, 4.73, 11.99], [-0.0, 3.15, 11.99], [-0.01, 6.3, 14.22], [-1.58, 4.72, 14.24], [-1.58, 4.69, 16.46], [-0.01, 6.28, 16.43], [-0.08, 6.24, 18.59], [-1.62, 4.74, 19.13], [-4.72, 4.73, 7.68], [-6.3, 6.3, 7.46], [-3.15, 6.3, 9.82], [-4.72, 4.73, 9.74], [-1.58, 7.88, 11.99], [-0.0, 6.3, 11.99], [-3.15, 6.3, 14.19], [-1.58, 7.88, 14.22], [-4.68, 4.73, 16.45], [-3.13, 6.3, 16.39], [-3.13, 6.41, 18.52], [-4.7, 4.73, 18.81], [-7.87, 11.03, 7.68], [0.0, 3.15, 7.46], [-9.45, 9.45, 9.82], [-7.88, 11.03, 9.74], [1.58, 1.58, 11.99], [-6.3, 9.45, 11.99], [-0.0, 0.01, 14.19], [-7.87, 11.03, 14.22], [1.53, 1.57, 16.45], [3.13, 3.14, 16.39], [-6.31, 12.49, 18.52], [1.55, 1.57, 18.81], [-1.57, 1.58, 7.68], [-3.15, 3.15, 7.46], [0.0, 3.15, 9.82], [-1.57, 1.58, 9.74], [1.58, 4.73, 11.99], [3.15, 3.15, 11.99], [0.02, 3.15, 14.22], [-1.57, 1.59, 14.24], [-1.56, 1.6, 16.46], [0.01, 3.17, 16.43], [0.09, 3.21, 18.59], [-1.52, 1.56, 19.13], [-2.83, 7.56, 30.94], [-3.46, 5.04, 30.27], [-1.89, 6.61, 28.68], [-2.52, 4.09, 27.86], [-2.83, 7.56, 26.25], [-3.46, 5.05, 25.45], [-1.87, 6.62, 23.84], [-2.52, 4.09, 23.08], [-2.74, 7.65, 21.47], [-3.46, 5.0, 20.68], [-4.72, 9.45, 30.94], [-5.35, 6.93, 30.27], [-3.78, 8.5, 28.68], [-4.41, 5.98, 27.86], [-4.72, 9.45, 26.25], [-5.35, 6.94, 25.45], [-3.75, 8.51, 23.85], [-4.36, 6.02, 23.03], [-4.72, 9.45, 21.56], [-5.14, 7.15, 20.63], [-6.61, 11.34, 30.94], [-7.24, 8.82, 30.27], [-5.67, 10.39, 28.68], [-6.3, 7.87, 27.86], [-6.61, 11.34, 26.25], [-7.25, 8.81, 25.45], [-5.7, 10.38, 23.85], [-6.3, 7.88, 23.05], [-6.7, 11.25, 21.47], [-7.45, 8.6, 20.63], [0.95, 3.78, 30.94], [0.32, 1.26, 30.27], [1.89, 2.83, 28.68], [-8.19, 9.76, 27.86], [0.95, 3.78, 26.25], [0.31, 1.25, 25.45], [1.87, 2.82, 23.84], [-8.24, 9.73, 23.03], [0.96, 3.8, 21.5], [0.31, 1.3, 20.68], [-0.94, 5.67, 30.94], [-1.57, 3.15, 30.27], [0.0, 4.72, 28.68], [-0.63, 2.2, 27.86], [-0.94, 5.67, 26.25], [-1.57, 3.15, 25.46], [0.0, 4.72, 23.84], [-0.62, 2.21, 23.08], [-0.96, 5.65, 21.5], [-1.57, 3.15, 20.72]], "relaxed_positions_A": [[-4.72, 7.88, 7.68], [-6.3, 9.45, 7.46], [-6.3, 6.3, 9.82], [-4.72, 7.88, 9.74], [-4.73, 7.88, 11.99], [-3.15, 6.3, 11.99], [-3.15, 9.45, 14.23], [-4.73, 7.88, 14.2], [-4.74, 7.86, 16.43], [-3.14, 9.45, 16.42], [-3.24, 9.43, 18.57], [-4.74, 7.84, 18.68], [-7.87, 7.88, 7.68], [-9.45, 9.45, 7.46], [-6.3, 9.45, 9.82], [-7.88, 7.88, 9.74], [-7.88, 7.88, 11.99], [-3.15, 9.45, 11.99], [-6.3, 9.46, 14.23], [-7.88, 7.88, 14.2], [-7.86, 7.9, 16.42], [-6.31, 9.45, 16.42], [-6.21, 9.48, 18.57], [-7.86, 7.91, 18.68], [-1.57, 4.73, 7.68], [-3.15, 6.3, 7.46], [-3.15, 3.15, 9.82], [-1.57, 4.73, 9.74], [-1.58, 4.73, 11.99], [0.0, 3.15, 11.99], [-0.01, 6.3, 14.27], [-1.57, 4.72, 14.23], [-1.57, 4.71, 16.41], [0.0, 6.3, 16.47], [-0.09, 6.24, 18.64], [-1.6, 4.79, 19.39], [-4.72, 4.73, 7.68], [-6.3, 6.3, 7.46], [-3.15, 6.3, 9.82], [-4.72, 4.73, 9.74], [-1.58, 7.88, 11.99], [0.0, 6.3, 11.99], [-3.15, 6.3, 14.26], [-1.57, 7.88, 14.22], [-4.69, 4.73, 16.47], [-3.14, 6.3, 16.43], [-3.13, 6.41, 18.57], [-4.69, 4.72, 18.83], [-7.87, 11.03, 7.68], [0.0, 3.15, 7.46], [-9.45, 9.45, 9.82], [-7.88, 11.03, 9.74], [1.58, 1.58, 11.99], [-6.3, 9.45, 11.99], [-0.0, -0.0, 14.26], [-7.88, 11.02, 14.22], [1.54, 1.57, 16.47], [3.14, 3.15, 16.43], [-6.32, 12.5, 18.57], [1.54, 1.58, 18.83], [-1.57, 1.58, 7.68], [-3.15, 3.15, 7.46], [0.0, 3.15, 9.82], [-1.57, 1.58, 9.74], [1.58, 4.73, 11.99], [3.15, 3.15, 11.99], [0.01, 3.15, 14.27], [-1.58, 1.58, 14.23], [-1.58, 1.59, 16.41], [-0.0, 3.15, 16.47], [0.09, 3.21, 18.64], [-1.55, 1.51, 19.4], [-2.83, 7.56, 31.05], [-3.47, 5.05, 30.38], [-1.89, 6.62, 28.79], [-2.52, 4.1, 27.97], [-2.84, 7.56, 26.36], [-3.46, 5.05, 25.53], [-1.88, 6.63, 23.94], [-2.53, 4.09, 23.14], [-2.79, 7.64, 21.56], [-3.5, 4.99, 20.74], [-4.72, 9.45, 31.05], [-5.36, 6.94, 30.38], [-3.78, 8.51, 28.79], [-4.41, 5.99, 27.97], [-4.73, 9.45, 26.36], [-5.35, 6.93, 25.53], [-3.77, 8.5, 23.95], [-4.39, 6.01, 23.1], [-4.73, 9.45, 21.6], [-5.17, 7.12, 20.72], [-6.61, 11.34, 31.05], [-7.25, 8.83, 30.38], [-5.67, 10.4, 28.79], [-6.3, 7.88, 27.97], [-6.62, 11.34, 26.36], [-7.25, 8.82, 25.53], [-5.68, 10.4, 23.95], [-6.3, 7.88, 23.12], [-6.67, 11.26, 21.56], [-7.43, 8.63, 20.72], [0.95, 3.78, 31.05], [0.31, 1.27, 30.38], [1.89, 2.84, 28.79], [-8.19, 9.77, 27.97], [0.94, 3.78, 26.36], [0.31, 1.25, 25.53], [1.88, 2.82, 23.94], [-8.22, 9.74, 23.1], [0.98, 3.79, 21.55], [0.35, 1.32, 20.74], [-0.94, 5.67, 31.05], [-1.58, 3.16, 30.38], [-0.0, 4.73, 28.79], [-0.63, 2.21, 27.97], [-0.95, 5.67, 26.36], [-1.58, 3.15, 25.54], [-0.0, 4.73, 23.93], [-0.62, 2.21, 23.14], [-0.98, 5.66, 21.55], [-1.58, 3.15, 20.82]], "largest_force_eV_per_A": 0.055}, "run_times": ["structure search with the learned potential PET-MAD and D3 (122 atoms): 210 s on 16 vCPUs (AMD EPYC).", "r²SCAN+rVV10 relaxation of a slab in our DFT code, 3 runs (50 to 122 atoms): 66 to 688 s each on 16 vCPUs (Intel Xeon).", "r²SCAN+rVV10 single point of a slab in our DFT code (122 atoms): 213 s on 60 vCPUs (AMD EPYC).", "r²SCAN+rVV10 single point of a slab in our DFT code, 2 runs (50 to 72 atoms): 88 to 96 s each on 16 vCPUs (Intel Xeon)."]}